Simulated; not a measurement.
{"formula": "LaZrPd2Sb2", "space_group": "P-3m1", "property": "magnetic ground state among collinear orders", "method": {"name": "r²SCAN", "program": "dft", "known_error": "On metals with no moment on V to Ni or in an f shell in our tests, it told rightly whether a magnet has a net moment or is an antiferromagnet in 4 of 7, gave moments to 7 of 18 that have no magnetic order, and made weak magnets' moments several times too large. Its competing phases and elements may have used any of our builds. Put on one zero, their energies agreed within 0.13 meV per atom in nine of ten, but about one magnetic run in fifty ended in another state."}, "notes": ["The moments are spins alone, and a site's is that within a sphere whose radius is about 0.4 of its atom's shortest bond.", "The values with spin–orbit coupling rest on a further run, with no atom moved and the spins started along c. All the others leave it out."], "caution": "Some of these results are doubtful; see the notes after them.", "structure": {"cell": {"a": 4.597, "c": 7.431}, "sites": [["La", "1a", 0, 0, 0], ["Zr", "1b", 0, 0, 0.5], ["Pd", "2d", "1/3", "2/3", 0.3396], ["Sb", "2d", "1/3", "2/3", 0.7378]], "relaxed_in": "r²SCAN", "starting_structure": "a calculated one from the Alexandria database"}, "values": {"magnetic_order": "antiferromagnetic", "kind_of_order_is_decided_in_this_method": true, "net_moment_μB_per_formula_unit": 0.0, "site_moments_μB": {"Zr": [0.28, -0.28]}, "with_spin_orbit": {"sizes_of_spin_moments_μB": {"Zr": 0.26}}, "without_it_on_the_same_k_points": {"sizes_of_spin_moments_μB": {"Zr": 0.27}}, "list_of_orders": [{"order": "the ground state's order (spins opposed in 2/3 of the Zr–Zr pairs at 4.58 Å and all at 7.47 Å)", "energy_meV_per_magnetic_atom": -15.6}, {"order": "spins opposed in none of the Zr–Zr pairs at 4.58 Å and all at 7.47 Å", "energy_meV_per_magnetic_atom": -3.9}, {"order": "spins opposed in 2/3 of the Zr–Zr pairs at 4.58 Å and none at 7.47 Å", "energy_meV_per_magnetic_atom": -3.0}, {"order": "parallel spins", "energy_meV_per_magnetic_atom": 0}]}, "ground_state": {"method": "r²SCAN", "program": "dft", "energy_above_hull_meV_per_atom": 44}, "notes_on_the_results": {"notes": ["By their coarse meshes of k-points, the list's energies can be several meV off.", "Spins are opposed in 2/3 of the Zr–Zr pairs at 4.60 Å. The spins form alternating (011) layers, 3.5 Å apart. DFT often gives a metal weak moments that the real one lacks, so this one's may not be real.", "This is the lowest state found from five collinear starts. The list's distances and energies, per Zr, are from rougher runs with fewer k-points, on the structure relaxed from parallel spins. With the two compared states relaxed and with the full k-points, this state lies 20 meV per Zr below parallel spins. The list leaves out the state without moments, which lies at +1.0."]}}